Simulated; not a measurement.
{"formula": "MnN", "space_group": "Pmmn", "property": "Bader charges", "method": {"name": "r²SCAN, with Bader's analysis of the density", "program": "our DFT code", "known_error": "In our tests on over 100 crystals, our DFT code's and VASP's mean charges of an element differed by 0.01 e in the median, and by about 0.3 e at most, in perchlorates, where our DFT code's match a calculation with all the electrons."}, "notes": ["A Bader charge is not an oxidation state: in a salt it's usually smaller, and in an alloy it also counts how the atoms share the space.", "Our own script averages the atoms' charges, and gives any maximum of the density on a bond between two like atoms of a non-metal or metalloid to those atoms.", "Electrons between the atoms, as in an electride, count as an atom's unless the density has a maximum there.", "The remaining notes are on the crystal's structure and ground state.", "r²SCAN can give a metal moments that are too large, or that the real one lacks, and can choose the wrong order.", "r²SCAN's large moments on Mn made several metals' volumes over 5% too large in our tests."], "structure": {"origin_choice": 2, "cell": {"a": 3.477, "b": 9.763, "c": 4.124}, "sites": [["Mn", "2a", 0.25, 0.25, 0.0559], ["Mn", "4e", 0.25, 0.6, 0.4684], ["N", "2b", 0.25, 0.75, 0.1924], ["N", "4e", 0.25, 0.0878, 0.3491]], "relaxed_in": "r²SCAN", "starting_structure": "a calculated one from the Alexandria database"}, "values": {"mean_charges_e": {"Mn": 1.41, "N": -1.41}, "mean_basin_volumes_Å3": {"Mn": 9.9, "N": 13.4}}, "ground_state": {"method": "r²SCAN", "program": "our DFT code", "energy_above_hull_meV_per_atom": 174, "magnetic_order": "antiferromagnetic"}, "notes_on_the_results": {"notes": ["The remaining notes are on the crystal's structure and ground state.", "The crystal lies 174 meV per atom above another structure of this formula, one from the Materials Project in space group Fm-3m."]}, "run_times": {"this_property": ["Our DFT code, r²SCAN single point with Bader charges (12 atoms, 704 k-points, spin-polarised): 72 s on 16 vCPUs (AMD EPYC)."]}}